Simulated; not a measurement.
{"formula": "ZnSiP2", "space_group": "I-42d", "property": "Raman spectrum", "method": {"name": "harmonic modes at Γ, from force constants, Born charges and Raman tensors by perturbation theory in r²SCAN, with Placzek's formula for a powder's areas at 532 nm and 300 K, off resonance", "program": "The DFT code, with our own scripts for the modes, their symmetries and their areas", "known_error": "In our tests on 40 insulators, half of 110 measured Raman lines were met within 1.4%, and nine in ten within 7%; the line of largest area was the one that is measured strongest in 8 of 10 crystals (whose spectra we took from memory), and no efficiency was set against a measured one."}, "notes": ["Strongest means of largest area. Widths aren't calculated, and a narrow line may stand taller.", "Stability away from Γ wasn't calculated.", "The remaining notes are on the crystal's structure and ground state.", "The gap in r²SCAN is typically 20 to 30% too narrow, by our tests."], "caution": "Some of these results are doubtful; see the notes after them.", "structure": {"cell": {"a": 5.377, "c": 10.466}, "sites": [["Zn", "4a", 0, 0, 0], ["Si", "4b", 0, 0, 0.5], ["P", "8d", 0.2668, 0.25, 0.125]], "relaxed_in": "r²SCAN", "starting_structure": "a calculated one from the Open Quantum Materials Database"}, "values": {"lines_allowed_by_symmetry": 13, "strongest_line_cm-1": 188, "strongest_line_percent_of_area": 38, "strongest_line_efficiency_1e-9_per_cm_per_sr": 530, "total_efficiency_1e-9_per_cm_per_sr": 1400, "lines": [{"frequency_cm-1": 109, "symmetry": "E", "area_percent_of_strongest": 28, "kinetic_energy_and_motion": "Zn 75%, P 21%"}, {"frequency_cm-1": 135, "symmetry": "B1", "area_percent_of_strongest": 41, "kinetic_energy_and_motion": "Zn 84%"}, {"frequency_cm-1": 188, "symmetry": "E", "area_percent_of_strongest": 100, "kinetic_energy_and_motion": "Zn 36%, P 33%, Si 31%"}, {"frequency_cm-1": 326, "symmetry": "E", "area_percent_of_strongest": 11, "kinetic_energy_and_motion": "P 81%, Zn 19%; stretches Zn–P"}, {"frequency_cm-1": 334, "symmetry": "B1", "area_percent_of_strongest": 35, "kinetic_energy_and_motion": "P 53%, Si 31%, Zn 16%; stretches Zn–P"}, {"frequency_cm-1": 337, "symmetry": "A1", "area_percent_of_strongest": 40, "kinetic_energy_and_motion": "P 100%; stretches Zn–P"}, {"frequency_cm-1": 347, "symmetry": "B2", "area_percent_of_strongest": "<1", "kinetic_energy_and_motion": "P 81%; stretches Zn–P"}, {"frequency_cm-1": 457, "symmetry": "E", "area_percent_of_strongest": 3, "kinetic_energy_and_motion": "Si 58%, P 41%; stretches Si–P"}, {"frequency_cm-1": 487, "symmetry": "E", "area_percent_of_strongest": 1, "kinetic_energy_and_motion": "Si 56%, P 44%; stretches Si–P"}, {"frequency_cm-1": 487, "symmetry": "B2", "area_percent_of_strongest": 2, "kinetic_energy_and_motion": "P 54%, Si 46%; stretches Si–P"}], "other_lines_cm-1": [151, 262, 464], "optical_modes_by_where_symmetry_allows_them": {"Raman": "A1 + 3B1", "Raman and infrared": "3B2 + 6E", "neither Raman nor infrared": "2A2"}, "mean_electronic_permittivity": 9.49}, "measured": ["Measured: electronic permittivity 9.68 (along c, 300 K, infrared reflectivity).", "Measured: electronic permittivity 9.4 (in the basal plane).", "Measured: electronic permittivity 9.26 (in the basal plane, 300 K, infrared reflectivity)."], "ground_state": {"method": "r²SCAN", "program": "dft", "energy_above_hull_meV_per_atom": 0, "magnetic_order": "none"}, "notes_on_the_results": {"notes": ["Of the 13 lines, 10 are described in full. What is described has about 99% of the area, and takes in every line that has 3% of the strongest one's area or more.", "With a least direct gap of only 1.55 eV in r²SCAN, the Raman strengths are rough, and in our test a gap of 1.2 eV gave ZnO the wrong strongest line. They grow fast as a gap narrows, so any error in the gap shows in them, and a laser of 2.33 eV that is near the real gap, or above it, gives other strengths, by resonance.", "Polar modes are given at their transverse frequencies, with only the Raman area that is scattered near those. Their longitudinal and oblique waves scatter at other frequencies, up to 511 cm⁻¹, and are left out of the lines, the total and the shares."]}, "run_times": {"this_property": ["r²SCAN DFPT Γ-point phonons, permittivity and Born charges with their ground state (8 atoms, 5×5×5 k-mesh, 6×6×6 k-mesh for the field's response in a reduced basis): 58 s on 16 vCPUs (AMD EPYC).", "r²SCAN DFPT Raman tensors and χ⁽²⁾ with their ground state (8 atoms, 5×5×5 k-mesh, 640-point k-mesh for the field's response in a reduced basis): 7.1 min on 16 vCPUs (AMD EPYC).", "Together these used 2.1 vCPU-hours."]}}